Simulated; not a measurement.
{"material": "amorphous SiO₂/largely crystalline HfO₂ with an oxide layer of 50% Po and 50% Ti", "family": "dipole layers between amorphous silica and largely crystalline hafnia", "design": {"dopant": "Po", "codopant": "Ti", "share": 50}, "added_cations_1e14_per_cm2": {"Po": 3.63, "Ti": 3.63}, "method": "Learned potentials made this structure. NEP89 quenched the two films, and PET-MAD relaxed them, and then, with every mass set to 25 u, melted the middle of the stack at 5000 K, held it at 3200 K for 4.5 ps, cooled it to 1400 K in 9 ps and then to 100 K, and relaxed it. r²SCAN at 500 eV (PAW, Γ point, dipole correction) then relaxed it for up to 12 steps, towards 0.12 eV/Å. Atoms tagged 0 stayed where the potentials put them, and those tagged 2 moved as one body. The undoped stacks' and crystalline oxides' values were calculated beforehand in the DFT code, with the same PAW files. A threshold shift is the vacuum step of a blank, which is the same stack with a layer of HfO₂, less this stack's.", "check_against_measurements": "This method missed its check: for six elements, differences between mean shifts were 0.32 V off, where 0.25 was allowed and predicting no change gives 0.44. That supports a large change's direction, and not its size. The other quantities are unchecked. No measured shift was compared for Po. Measured with Ti alone, in other stacks: about +0.25 V for 1 nm of its oxide (Maeng et al., Applied Physics Letters 96, 082905, 2010).", "limits": "There is no silicon channel, gate metal or fixed charge, and the layer was put at the interface by hand. The potentials have no explicit long-range electrostatics. PET-MAD's energies favour large dipoles more than r²SCAN's do, so it probably exaggerates differences between layers. The slab's free faces can set its gap. The melt's height is fixed by an assumed volume for each oxide, which the added thickness mostly repeats.", "note": "This is one small glass. Its step scatters from glass to glass by 0.6 to 1.2 V, depending on the layer, so only the mean of many is a prediction. A state's shares are as the DFT code divides it among the atoms, and another division would give other shares.", "zero_of_the_shifts": "The blank only adds HfO₂ to HfO₂, which should shift nothing, yet its vacuum step lies 0.26 ± 0.05 V from that of the stack with no layer, for an unknown cause. So the zero of these shifts is unsure by about that much, and those from the blank were mostly more negative than the measured ones.", "threshold_shift_of_all_cells_V": {"mean": -0.823, "standard_error": 0.069, "cells": 125, "mean_from_the_stack_with_no_layer": -0.55}, "r2SCAN": {"vacuum_step_hafnia_less_silica_eV": -1.037, "slab_gap_eV": 2.746, "highest_filled_state_shares": {"O": 0.95, "Si": 0.0, "Hf": 0.05, "Po": 0.0, "Ti": 0.0}, "lowest_empty_state_shares": {"O": 0.47, "Si": 0.03, "Hf": 0.02, "Po": 0.48, "Ti": 0.01}, "threshold_shift_V": -0.623, "largest_force_left_eV_per_angstrom": 0.071, "dopants": {"Po": {"effective_coordination_number": 3.77, "oxygen_bond_angstrom": 2.057, "share_of_its_oxygens_on_Si": 0.47, "share_of_its_oxygens_on_Hf": 0.33}, "Ti": {"effective_coordination_number": 4.55, "oxygen_bond_angstrom": 1.888, "share_of_its_oxygens_on_Si": 0.16, "share_of_its_oxygens_on_Hf": 0.68}}, "Si_O_Si_bridges": 43, "oxygens_on_one_Si": 10, "O_O_bonds": 0}, "structure_from_the_learned_potentials": {"cell_angstrom": [10.5, 10.5, 29.0], "elements": "O O O O O O Si O O O O Si O Si O O O O O O Si Si O O O Si O O Si Si O O Si O O O Si Si O O O Si O Si O Si O O O O O Si Si Si O O Si Si O Si O Si O Si O O O Si O O O Si O Hf Hf O O Hf O Hf Hf O O Hf O O Hf O O O O O Hf Hf Hf O O O O O O Hf O Hf O O O Hf O Hf O Hf Hf Hf O O Hf O O O O O O Hf O O O O O O O O Hf O O O Hf Hf O O Hf Hf O O Po O O O O O Po O Po O O O Po O O Ti O Ti O O O Ti Ti O", "tags": "011100101001001010101011100101000010110010110100011001110010010011011101122211221122222221111111222122221222111221111121211112221121122121222111111111111111111111111111", "positions_angstrom": [[5.513, 0.102, 5.414], [9.822, 0.849, 9.916], [0.201, 7.373, 18.102], [6.237, 7.346, 10.427], [1.048, 9.253, 6.178], [4.401, 6.578, 8.303], [4.31, 3.332, 9.514], [0.268, 1.223, 5.373], [6.865, 2.21, 11.437], [9.171, 1.807, 7.359], [7.974, 6.078, 5.245], [4.026, 4.099, 14.929], [6.774, 4.021, 6.223], [9.333, 6.546, 7.987], [8.231, 10.443, 11.775], [2.059, 8.61, 8.492], [7.944, 6.219, 11.945], [5.366, 3.629, 8.305], [9.323, 6.491, 9.612], [2.837, 3.448, 8.865], [5.13, 7.704, 9.278], [8.251, 4.642, 6.024], [4.457, 4.464, 10.679], [8.991, 4.128, 10.977], [0.518, 5.945, 15.189], [6.03, 10.327, 8.428], [4.247, 4.987, 6.26], [6.504, 0.22, 9.866], [10.263, 1.562, 8.512], [2.484, 8.868, 10.002], [8.074, 7.434, 7.432], [4.642, 2.486, 6.006], [9.298, 1.867, 5.739], [9.106, 3.44, 5.302], [3.064, 9.401, 14.085], [2.879, 0.58, 5.913], [6.766, 0.554, 11.404], [1.457, 6.254, 11.278], [4.71, 0.629, 7.888], [7.489, 8.835, 5.318], [3.055, 0.951, 12.614], [4.408, 0.924, 6.298], [1.615, 7.809, 10.887], [2.884, 1.306, 11.056], [7.22, 0.104, 7.375], [4.14, 5.04, 12.15], [5.75, 8.758, 8.191], [9.016, 5.047, 7.413], [2.831, 7.26, 6.357], [1.756, 2.521, 10.98], [2.388, 10.444, 10.312], [1.318, 0.357, 6.294], [1.547, 7.996, 7.084], [1.492, 3.571, 9.733], [2.678, 5.776, 12.239], [1.379, 5.152, 10.084], [7.268, 7.373, 5.999], [4.265, 6.544, 6.681], [5.564, 10.447, 12.241], [5.257, 3.793, 6.692], [1.049, 0.831, 7.831], [6.533, 7.009, 12.02], [5.643, 7.14, 6.038], [7.098, 10.354, 5.763], [4.234, 1.908, 10.338], [4.017, 8.427, 10.197], [0.276, 7.023, 7.367], [9.668, 0.66, 11.538], [0.449, 4.58, 18.246], [0.23, 3.074, 8.904], [8.124, 0.929, 5.101], [9.182, 5.726, 11.043], [2.088, 9.992, 20.223], [0.377, 1.875, 23.468], [0.378, 7.13, 23.466], [5.63, 3.028, 23.89], [2.548, 3.515, 15.419], [7.3, 0.846, 19.794], [9.131, 8.28, 23.891], [9.128, 9.715, 22.362], [0.339, 0.79, 19.644], [9.092, 9.975, 20.193], [2.122, 8.278, 23.892], [7.377, 7.132, 23.471], [7.377, 0.626, 21.882], [3.877, 0.626, 21.88], [2.128, 4.464, 22.37], [5.628, 8.28, 23.899], [9.128, 5.838, 23.84], [5.514, 5.576, 17.652], [4.464, 1.436, 14.711], [2.163, 4.584, 20.228], [5.583, 8.962, 18.371], [2.149, 8.643, 18.682], [8.974, 8.612, 18.59], [9.172, 7.177, 20.014], [7.381, 3.352, 22.075], [3.877, 5.877, 21.884], [0.38, 5.869, 21.887], [5.414, 7.954, 16.529], [0.379, 3.343, 22.077], [3.877, 7.128, 23.471], [5.624, 0.588, 23.836], [2.126, 9.713, 22.361], [7.314, 1.837, 14.19], [0.377, 8.593, 22.068], [2.13, 5.836, 23.841], [5.629, 4.469, 22.365], [7.065, 7.651, 18.889], [3.862, 1.061, 19.69], [2.001, 2.003, 20.097], [5.627, 9.716, 22.367], [9.131, 4.466, 22.369], [7.508, 5.847, 19.747], [7.32, 10.135, 18.124], [2.375, 7.823, 16.731], [0.376, 7.655, 16.084], [5.642, 5.035, 20.252], [2.125, 3.025, 23.898], [8.772, 8.209, 16.399], [3.878, 3.351, 22.08], [3.04, 5.312, 17.909], [7.614, 3.007, 16.806], [3.8, 5.804, 19.74], [5.696, 1.921, 19.683], [9.126, 0.585, 23.835], [3.878, 8.6, 22.082], [0.377, 0.619, 21.883], [9.147, 4.656, 20.288], [10.053, 3.283, 15.741], [7.376, 5.878, 21.887], [0.388, 9.062, 14.732], [9.427, 3.319, 17.796], [9.128, 3.028, 23.895], [5.626, 5.838, 23.839], [5.389, 3.611, 15.687], [7.378, 1.882, 23.464], [0.314, 5.959, 19.728], [7.377, 8.6, 22.08], [2.126, 0.583, 23.833], [3.876, 1.878, 23.466], [7.008, 8.003, 15.272], [4.132, 7.573, 18.813], [8.178, 5.077, 17.962], [6.24, 1.556, 15.84], [10.5, 6.093, 11.984], [0.652, 2.09, 18.023], [8.967, 1.936, 19.277], [9.633, 2.03, 12.485], [4.115, 3.905, 13.309], [8.001, 3.264, 12.708], [5.332, 6.036, 12.507], [1.433, 0.113, 13.97], [3.814, 10.097, 18.254], [3.544, 2.525, 18.237], [6.053, 9.911, 14.967], [0.805, 4.106, 14.485], [0.396, 10.314, 12.182], [7.153, 5.994, 15.37], [2.014, 3.284, 18.677], [2.007, 7.133, 19.985], [6.774, 4.815, 16.671], [6.728, 8.011, 13.262], [0.364, 9.796, 18.268], [3.947, 5.697, 15.256], [4.633, 10.392, 13.807], [3.931, 6.562, 16.857], [5.65, 9.885, 20.233]]}, "structure_after_r2SCAN": {"cell_angstrom": [10.5, 10.5, 29.0], "elements": "O O O O O O Si O O O O Si O Si O O O O O O Si Si O O O Si O O Si Si O O Si O O O Si Si O O O Si O Si O Si O O O O O Si Si Si O O Si Si O Si O Si O Si O O O Si O O O Si O Hf Hf O O Hf O Hf Hf O O Hf O O Hf O O O O O Hf Hf Hf O O O O O O Hf O Hf O O O Hf O Hf O Hf Hf Hf O O Hf O O O O O O Hf O O O O O O O O Hf O O O Hf Hf O O Hf Hf O O Po O O O O O Po O Po O O O Po O O Ti O Ti O O O Ti Ti O", "tags": "011100101001001010101011100101000010110010110100011001110010010011011101122211221122222221111111222122221222111221111121211112221121122121222111111111111111111111111111", "positions_angstrom": [[5.513, 0.102, 5.414], [9.812, 0.873, 9.918], [0.075, 7.545, 17.93], [6.24, 7.298, 10.366], [1.048, 9.253, 6.178], [4.401, 6.578, 8.303], [4.309, 3.364, 9.512], [0.268, 1.223, 5.373], [6.915, 2.257, 11.374], [9.171, 1.807, 7.359], [7.974, 6.078, 5.245], [3.887, 4.148, 14.843], [6.774, 4.021, 6.223], [9.333, 6.546, 7.987], [8.229, 10.5, 11.792], [2.059, 8.61, 8.492], [7.907, 6.175, 11.918], [5.366, 3.629, 8.305], [9.313, 6.515, 9.605], [2.837, 3.448, 8.865], [5.121, 7.705, 9.262], [8.251, 4.642, 6.024], [4.453, 4.521, 10.645], [9.043, 4.137, 10.975], [0.458, 6.042, 14.968], [6.03, 10.327, 8.428], [4.247, 4.987, 6.26], [6.515, 0.202, 9.865], [10.263, 1.562, 8.512], [2.492, 8.892, 9.996], [8.074, 7.434, 7.432], [4.642, 2.486, 6.006], [9.298, 1.867, 5.739], [9.106, 3.44, 5.302], [3.032, 9.429, 14.002], [2.879, 0.58, 5.913], [6.772, 0.605, 11.386], [1.437, 6.296, 11.244], [4.71, 0.629, 7.888], [7.489, 8.835, 5.318], [3.023, 1.016, 12.591], [4.408, 0.924, 6.298], [1.593, 7.856, 10.874], [2.888, 1.346, 11.031], [7.22, 0.104, 7.375], [4.111, 5.083, 12.117], [5.75, 8.758, 8.191], [9.016, 5.047, 7.413], [2.831, 7.26, 6.357], [1.744, 2.548, 10.959], [2.422, 10.472, 10.286], [1.318, 0.357, 6.294], [1.547, 7.996, 7.084], [1.482, 3.594, 9.712], [2.66, 5.825, 12.193], [1.361, 5.179, 10.056], [7.268, 7.373, 5.999], [4.265, 6.544, 6.681], [5.546, 10.57, 12.229], [5.257, 3.793, 6.692], [1.049, 0.831, 7.831], [6.517, 7.004, 11.957], [5.643, 7.14, 6.038], [7.098, 10.354, 5.763], [4.249, 1.95, 10.342], [4.019, 8.421, 10.2], [0.276, 7.023, 7.367], [9.677, 0.69, 11.54], [0.346, 4.772, 18.015], [0.232, 3.08, 8.878], [8.124, 0.929, 5.101], [9.18, 5.737, 11.025], [1.942, 10.135, 19.99], [0.201, 1.997, 23.229], [0.202, 7.252, 23.227], [5.454, 3.15, 23.65], [2.414, 3.552, 15.325], [7.123, 0.975, 19.577], [8.956, 8.401, 23.652], [8.953, 9.837, 22.123], [0.169, 0.932, 19.446], [8.917, 10.087, 19.96], [1.947, 8.399, 23.653], [7.201, 7.253, 23.232], [7.201, 0.748, 21.642], [3.701, 0.747, 21.64], [1.952, 4.586, 22.13], [5.452, 8.401, 23.66], [8.952, 5.959, 23.601], [5.426, 5.739, 17.468], [4.349, 1.464, 14.726], [2.005, 4.731, 19.998], [5.416, 9.113, 18.122], [1.995, 8.792, 18.466], [8.824, 8.74, 18.387], [9.002, 7.288, 19.793], [7.205, 3.474, 21.836], [3.702, 5.999, 21.645], [0.205, 5.99, 21.648], [5.261, 8.047, 16.301], [0.203, 3.464, 21.838], [3.701, 7.25, 23.232], [5.449, 0.71, 23.597], [1.951, 9.835, 22.122], [7.256, 1.961, 14.184], [0.202, 8.714, 21.829], [1.954, 5.957, 23.602], [5.453, 4.59, 22.126], [6.901, 7.829, 18.683], [3.689, 1.179, 19.464], [1.851, 2.142, 19.9], [5.451, 9.838, 22.128], [8.956, 4.588, 22.129], [7.315, 6.011, 19.496], [7.147, 10.306, 17.864], [2.233, 7.923, 16.528], [0.243, 7.719, 15.91], [5.477, 5.171, 20.023], [1.95, 3.146, 23.658], [8.652, 8.283, 16.217], [3.702, 3.473, 21.841], [2.945, 5.432, 17.69], [7.439, 3.125, 16.838], [3.642, 5.956, 19.525], [5.523, 2.047, 19.43], [8.951, 0.707, 23.596], [3.703, 8.721, 21.843], [0.201, 0.74, 21.644], [8.972, 4.73, 19.958], [9.828, 3.482, 15.645], [7.201, 6.0, 21.648], [0.321, 9.167, 14.622], [9.229, 3.547, 17.819], [8.952, 3.149, 23.655], [5.45, 5.959, 23.6], [5.259, 3.691, 15.601], [7.202, 2.004, 23.225], [0.179, 6.114, 19.51], [7.201, 8.721, 21.841], [1.95, 0.705, 23.594], [3.701, 2.0, 23.226], [6.911, 8.096, 15.104], [3.989, 7.714, 18.587], [8.066, 5.353, 17.694], [6.154, 1.682, 15.81], [10.485, 6.139, 11.959], [0.433, 2.276, 17.883], [8.808, 2.064, 19.202], [9.642, 2.047, 12.513], [4.046, 3.911, 13.232], [8.024, 3.275, 12.665], [5.31, 6.069, 12.49], [1.443, 0.165, 13.911], [3.643, 10.232, 17.998], [3.362, 2.624, 18.0], [6.046, 10.027, 14.914], [0.669, 4.163, 14.423], [0.419, 10.35, 12.148], [7.007, 6.083, 15.132], [1.859, 3.416, 18.477], [1.868, 7.279, 19.766], [6.642, 4.953, 16.487], [6.714, 8.114, 13.097], [0.213, 9.963, 18.048], [3.783, 5.76, 15.077], [4.596, 10.469, 13.786], [3.784, 6.704, 16.634], [5.47, 10.015, 19.982]]}, "run_times": ["melt and quench of 2 cells with the learned potential PET-MAD, 64 runs (168 atoms): 2,137 to 4,847 s each on 4 vCPUs (AMD EPYC, Intel Xeon).", "r²SCAN relaxation, 127 runs (168 atoms): 443 to 2,405 s each on 16 vCPUs (AMD EPYC, Intel Xeon).", "HSE06 single point, 4 runs (168 atoms): 873 to 1,854 s each on 16 vCPUs (AMD EPYC, Intel Xeon)."]}